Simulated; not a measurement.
{"formula": "Ti6MoIn5", "space_group": "C2/m", "property": "orbital make-up of the electronic states", "method": {"name": "r²SCAN, with Löwdin's projections of the states", "program": "our DFT code", "known_error": "In our tests on 61 crystals, our DFT code and VASP agreed within 0.05 eV on a centre and 1 point on a share nine times in ten, but another choice of orbitals often changes a share by 10 to 60% of itself, and typically moves a centre by 0.1 eV, or by 0.3 for an early metal's d and 0.7 for a metal's p."}, "notes": ["Our DFT code projects the states on free atoms' orbitals, made orthogonal by Löwdin's method, and our own script averages over energy, so counts and shares are approximate.", "A shell's centre is the mean energy of the middle 80% of its filled states, over all its element's atoms, and its marks are the means around their 10% and 90% points. Its count includes its share of the bonds, so a formally empty shell has one too.", "Energies are from the Fermi level, and states are counted down to −17 eV. A shell may have gaps between its marks, so its centre is a mean and needn't be a level. Weight in a distant band can pull a mark far out, and the centre too.", "Densities of states are of both spins, and are converged to about 5%, except beside narrow peaks and in dips. Those at the Fermi level are averaged over about 0.1 eV, so beside a steep edge they take in its tail.", "The rest of the states lies in shells that aren't named, such as most elements' outer s, or in no orbital, as between the atoms. Most metals' empty p shells aren't projected on, so their neighbours' counts and shares take in part of that weight.", "These states are calculated without spin–orbit coupling, which would split In 5p.", "The remaining notes are on the crystal's structure and ground state.", "r²SCAN can give a metal moments that are too large, or that the real one lacks, and can choose the wrong order."], "caution": "The crystal's structure or ground state is in some doubt; see the notes after the results.", "structure": {"cell": {"a": 14.502, "b": 6.026, "c": 5.112, "beta": 92.24}, "sites": [["Ti", "4g", 0, 0.2367, 0], ["Ti", "8j", 0.1583, 0.2388, 0.6552], ["Mo", "2c", 0, 0, 0.5], ["In", "2d", 0, 0.5, 0.5], ["In", "4i", 0.1672, 0, 0.172], ["In", "4i", 0.331, 0, 0.8409]], "relaxed_in": "r²SCAN", "starting_structure": "a calculated one from the Alexandria database"}, "values": {"filled_shells": {"Ti 3d": {"electrons_per_atom": 2.9, "centre_eV": -1.45, "lower_mark_eV": -3.7, "upper_mark_eV": -0.3}, "Mo 4d": {"electrons_per_atom": 5.4, "centre_eV": -1.74, "lower_mark_eV": -3.4, "upper_mark_eV": -0.6}, "In 5s": {"electrons_per_atom": 1.1, "centre_eV": -6.31, "lower_mark_eV": -8.7, "upper_mark_eV": -2.9}, "In 5p": {"electrons_per_atom": 2.5, "centre_eV": -2.98, "lower_mark_eV": -6.8, "upper_mark_eV": -0.9}}, "states_at_the_fermi_level_per_eV_per_atom": 0.61, "mean_states_per_eV_per_atom_in_ranges_from_the_fermi_level": {"−1.5 to 0 eV": 0.84, "−0.3 to 0 eV": 0.65, "0 to 0.3 eV": 0.64, "0 to 1.5 eV": 1.0}, "shares_at_the_fermi_level_percent": {"Ti 3d": 77, "In 5p": 11, "Mo 4d": 6, "In 5s": 1, "the rest": 5}, "states_at_the_fermi_level_per_eV_per_atom_of_its_element": {"Ti 3d": 0.94, "Mo 4d": 0.42, "In 5s": 0.015, "In 5p": 0.16}}, "ground_state": {"method": "r²SCAN", "program": "our DFT code", "energy_above_hull_meV_per_atom": 60, "magnetic_order": "antiferromagnetic", "kind_of_order_is_decided_in_this_method": false}, "notes_on_the_results": {"notes": ["Within 1.5 eV of the Fermi level the density of states, per eV and atom and averaged over about 0.1 eV, is highest (1.80) at the upper end of that range. Within 1.5 eV of the Fermi level it is lowest (0.61) at the Fermi level.", "The remaining notes are on the crystal's structure and ground state.", "The magnetic order is undecided, since the lowest states are too close to rank with confidence."]}, "run_times": {"this_property": ["Our DFT code, r²SCAN single point with density of states (24 atoms, 126 k-points, 715-point k-mesh for the density of states, spin-polarised): 9.1 min on 16 vCPUs (AMD EPYC)."]}}